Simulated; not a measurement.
{"material": "ErPt₂ on O-terminated diamond(001)", "family": "contacts to diamond", "design": {"semiconductor": "diamond", "face": "(001)", "contact": "ErPt2", "termination": "O"}, "name": "ErPt₂ on O-terminated diamond(001)", "semiconductor": "diamond", "semiconductor_face": "(001)", "contact": "ErPt2", "contact_structure": "relaxed from COD 1524291", "contact_space_group": "Fd-3m", "spin": "none, so any magnetic order is left out", "terminating_element": "O", "segregated_element": null, "method": "Periodic cells of alternating semiconductor and contact, each with two interfaces and its own orientation of the contact, which takes the strain. The learned potential PET-MAD chose each cell's endings and arrangement. Our DFT code then relaxed all but the semiconductor's middle in r²SCAN (PAW, 480 eV). A barrier joins r²SCAN's Fermi level to the bulk's HSE06 band edges through the electrostatic potential in that middle, with spin–orbit coupling in the valence edge. It and the interface energy are means of the cell's two interfaces. The interface energy is against the bulk semiconductor and the strained contact, whose strain energy is the learned potential's, at the chemical potentials given, which are in the middle of any range that is left free, and against the pure element for any added atoms. That with no reservoir has each cell at the potentials that favour it least, of those that the two crystals allow. A relaxation has settled once its forces are under 0.12 eV/Å and the next step promises under 0.03 eV, or once they are under 0.35 eV/Å and two steps have gained under 0.03 eV.", "check_against_measurements": {"summary": "This method failed its comparison with measurements on such contacts. Against published hole barriers of 38 contacts on bare or terminated diamond, it was 0.62 eV off (root mean square), and 0.31 eV too high on average. The difference between two contacts or terminations was 0.66 eV off, which ties with the 0.67 eV of predicting none. Compounds and interface energies are unchecked. That comparison came before terminated faces were made to keep their order, and a rerun of most of those cases was no better. The calculated gap is 5.30 eV, against a measured 5.47 (as quoted by Baumann and Nemanich, Journal of Applied Physics 83, 2072, 1998). So these values are this method's, and aren't known to be a real contact's.", "properties": {}}, "known_limit": "Where our DFT code holds a lanthanide's 4f shell in the core, it uses pslibrary's PAW files with an added f projector. That projector was set by agreement with VASP, so a repeat in VASP isn't wholly independent.", "notes": ["the interface energy includes the added atoms' binding, against their own gas or crystal, so it can be negative", "the 4f electrons of Er are held in the core, as for a trivalent atom", "every interface is clean and at 0 K; the search lets the outer 3 to 4 Å of each crystal mix, which for a reactive metal can take up most or all of the contact, as that may be only 11 Å thick", "the search is short and can miss the lowest arrangement, and the barriers have no image lowering or band bending", "the k-mesh is shifted to leave out the zone's centre, so states at a band's very edge aren't sampled; a negative barrier means that the Fermi level lies in the band, and its size is rough", "VASP supplied the band edges' small steps from the k-mesh to the true extrema, and the spin–orbit shift", "the learned potential was given Y in place of Er", "each face has one terminating atom for each of its outer atoms, and the search favoured arrangements that keep that layer on it under the contact"], "electron_barrier_eV": 4.21, "hole_barrier_eV": 1.09, "hse06_band_gap_eV": 5.3, "interface_energy_J_per_m2": -3.42, "interface_energy_with_no_reservoir_J_per_m2": -3.0, "values_are": "means over the cells", "cells_without_a_result": 0, "barrier_standard_error_eV": 0.37, "barrier_standard_error_is": "from the 0.52 eV by which such a contact's cells usually scatter", "chemical_potentials_against_the_elements_eV": {"C": 0.0, "Er": -1.82, "Pt": -0.91}, "cells": [{"contact_face": "(100)", "contact_strains_percent": [4.8, 4.8], "area_angstrom2": 31.7, "formula": "C110Er9O10Pt16", "electron_barrier_eV": 4.52, "hole_barrier_eV": 0.78, "interface_energy_J_per_m2": -3.21, "k_mesh": [6, 6, 1], "largest_force_eV_per_angstrom": 0.272, "relaxation_settled": true, "thickest_mixed_layer_angstrom": 0.0, "contact_atoms": 25, "contact_atoms_over_3.6_angstrom_from_the_semiconductors": 21, "structure_from_the_learned_potential": {"lattice_angstrom": [[2.518, 5.035, 0.0], [-5.035, 2.518, 0.0], [1.33, -0.815, 38.392]], "species": ["Pt", "Pt", "Pt", "Pt", "Er", "Er", "O", "O", "O", "O", "O", "C", "C", "C", "C", "C", "C", "C", "C", "C", "C", "C", "C", "C", "C", "C", "C", "C", "C", "C", "C", "C", "C", "C", "C", "C", "C", "C", "C", "C", "C", "C", "C", "C", "C", "C", "C", "C", "C", "C", "C", "C", "C", "C", "C", "C", "C", "C", "C", "C", "C", "C", "C", "C", "C", "C", "C", "C", "C", "C", "C", "C", "C", "C", "C", "C", "C", "C", "C", "C", "C", "C", "C", "C", "C", "C", "C", "C", "C", "C", "C", "C", "C", "C", "C", "C", "C", "C", "C", "C", "C", "C", "C", "C", "C", "C", "C", "C", "C", "C", "C", "C", "C", "C", "C", "C", "C", "C", "C", "C", "C", "O", "O", "O", "O", "O", "Er", "Er", "Pt", "Pt", "Pt", "Pt", "Er", "Pt", "Pt", "Er", "Pt", "Pt", "Er", "Pt", "Pt", "Er", "Pt", "Pt", "Er"], "cartesian_positions_angstrom": [[0.901, 2.902, -15.138], [-1.671, 4.259, -14.77], [0.931, 5.472, -14.26], [-3.978, 3.473, -13.41], [-1.186, 2.618, -12.386], [-2.065, 5.866, -11.963], [-2.605, 1.483, -11.105], [0.021, 4.252, -11.061], [-2.53, 3.878, -11.017], [0.052, 2.242, -10.509], [-0.018, 0.046, -10.482], [0.021, 3.656, -9.897], [-2.537, 1.739, -9.767], [-2.501, 6.372, -9.738], [-2.523, 3.414, -9.72], [0.006, 1.187, -9.667], [1.268, 3.76, -8.941], [-1.244, 3.732, -8.934], [-1.253, 6.358, -8.9], [-1.282, 1.286, -8.88], [-3.761, 3.725, -8.839], [-1.24, 5.037, -8.061], [1.21, 5.036, -8.028], [-3.753, 5.027, -8.023], [-1.226, 2.52, -7.976], [-3.784, 2.519, -7.936], [-2.505, 5.039, -7.141], [-0.007, 5.029, -7.13], [0.02, 2.517, -7.111], [2.498, 5.036, -7.108], [-2.507, 2.519, -7.084], [0.002, 6.288, -6.224], [0.003, 3.777, -6.23], [-2.522, 6.294, -6.234], [-2.51, 3.784, -6.223], [-0.006, 1.259, -6.218], [-1.259, 6.293, -5.341], [-1.253, 3.778, -5.338], [-3.777, 3.778, -5.335], [1.26, 3.772, -5.339], [-1.263, 1.255, -5.329], [-1.257, 5.035, -4.449], [-3.78, 5.036, -4.447], [1.261, 5.031, -4.446], [-3.773, 2.514, -4.45], [-1.262, 2.519, -4.447], [0.0, 5.036, -3.561], [-2.518, 2.518, -3.561], [-2.518, 5.036, -3.561], [0.0, 0.0, -3.561], [0.0, 2.518, -3.561], [0.0, 6.294, -2.67], [-2.518, 3.777, -2.67], [-2.518, 6.294, -2.67], [0.0, 1.259, -2.67], [0.0, 3.777, -2.67], [1.259, 3.777, -1.78], [-1.259, 1.259, -1.78], [-1.259, 3.777, -1.78], [-1.259, 6.294, -1.78], [-3.777, 3.777, -1.78], [1.259, 5.036, -0.89], [-1.259, 2.518, -0.89], [-1.259, 5.036, -0.89], [-3.777, 2.518, -0.89], [1.259, 2.518, -0.89], [-2.518, 5.036, 0.0], [0.0, 0.0, 0.0], [0.0, 2.518, 0.0], [0.0, 5.036, 0.0], [-2.518, 2.518, 0.0], [-2.518, 6.294, 0.89], [0.0, 1.259, 0.89], [0.0, 3.777, 0.89], [-2.518, 1.259, 0.89], [-2.518, 3.777, 0.89], [-1.259, 3.777, 1.78], [-1.259, 6.294, 1.78], [-3.777, 3.777, 1.78], [1.259, 3.777, 1.78], [-1.259, 1.259, 1.78], [-1.259, 5.036, 2.67], [-3.777, 2.518, 2.67], [1.259, 2.518, 2.67], [1.259, 5.036, 2.67], [-1.259, 2.518, 2.67], [0.0, 2.518, 3.561], [0.0, 5.036, 3.561], [-2.518, 2.518, 3.561], [-2.518, 5.036, 3.561], [0.0, 0.0, 3.561], [-2.523, 3.781, 4.446], [-0.008, 1.256, 4.45], [-0.002, 3.778, 4.449], [-2.519, 6.294, 4.456], [-0.006, 6.291, 4.453], [-3.786, 3.775, 5.336], [-1.262, 3.783, 5.331], [-1.269, 1.254, 5.345], [1.259, 3.781, 5.342], [-1.258, 6.292, 5.346], [-1.274, 2.528, 6.198], [-3.769, 5.042, 6.208], [-3.802, 2.515, 6.234], [-1.235, 5.033, 6.241], [1.251, 5.027, 6.266], [-0.014, 2.524, 7.05], [-2.558, 2.534, 7.089], [-2.464, 5.023, 7.1], [-0.033, 0.004, 7.173], [0.015, 5.016, 7.197], [-0.017, 1.34, 7.96], [-2.509, 3.772, 7.98], [-2.519, 1.328, 8.031], [-2.521, 6.243, 8.067], [0.003, 3.675, 8.072], [-3.784, 4.093, 8.753], [-1.257, 1.676, 8.865], [-1.251, 6.265, 8.869], [1.271, 3.246, 8.903], [-1.272, 3.342, 8.92], [-3.825, 3.394, 9.891], [-1.237, 5.964, 10.048], [-1.231, 1.199, 10.1], [-1.27, 3.7, 10.256], [1.298, 3.456, 10.259], [0.363, 5.005, 11.42], [-2.984, 4.256, 11.538], [-1.756, 6.918, 12.662], [-1.353, 4.52, 13.942], [0.18, 1.465, 14.276], [1.305, 4.082, 14.378], [-0.172, 6.94, 14.882], [-3.014, 4.666, 16.217], [-0.431, 3.288, 16.252], [2.084, 5.244, 16.98], [-2.399, 2.712, 17.97], [-1.102, 5.21, 18.019], [0.856, 2.667, 18.918], [0.833, 5.87, 19.753], [-1.71, 7.114, 19.833], [-1.655, 3.859, 20.738], [1.354, 3.942, 21.549], [0.127, 1.467, 21.645], [-0.288, 6.279, 22.758]]}, "structure_relaxed_in_r2scan": {"lattice_angstrom": [[2.518, 5.035, 0.0], [-5.035, 2.518, 0.0], [1.233, -0.758, 38.037]], "species": ["Pt", "Pt", "Pt", "Pt", "Er", "Er", "O", "O", "O", "O", "O", "C", "C", "C", "C", "C", "C", "C", "C", "C", "C", "C", "C", "C", "C", "C", "C", "C", "C", "C", "C", "C", "C", "C", "C", "C", "C", "C", "C", "C", "C", "C", "C", "C", "C", "C", "C", "C", "C", "C", "C", "C", "C", "C", "C", "C", "C", "C", "C", "C", "C", "C", "C", "C", "C", "C", "C", "C", "C", "C", "C", "C", "C", "C", "C", "C", "C", "C", "C", "C", "C", "C", "C", "C", "C", "C", "C", "C", "C", "C", "C", "C", "C", "C", "C", "C", "C", "C", "C", "C", "C", "C", "C", "C", "C", "C", "C", "C", "C", "C", "C", "C", "C", "C", "C", "C", "C", "C", "C", "C", "C", "O", "O", "O", "O", "O", "Er", "Er", "Pt", "Pt", "Pt", "Pt", "Er", "Pt", "Pt", "Er", "Pt", "Pt", "Er", "Pt", "Pt", "Er", "Pt", "Pt", "Er"], "cartesian_positions_angstrom": [[1.037, 2.726, -15.225], [-1.482, 4.349, -14.569], [1.17, 5.13, -13.894], [-3.831, 3.506, -13.318], [-1.111, 2.576, -12.359], [-1.844, 5.74, -11.875], [-2.501, 1.504, -11.11], [-0.092, 4.277, -11.067], [-2.567, 3.868, -11.03], [0.068, 2.278, -10.502], [-0.024, 0.068, -10.513], [-0.014, 3.64, -9.894], [-2.517, 1.749, -9.758], [-2.511, 6.385, -9.763], [-2.536, 3.4, -9.725], [0.01, 1.194, -9.674], [1.256, 3.766, -8.962], [-1.257, 3.727, -8.94], [-1.262, 6.36, -8.916], [-1.276, 1.297, -8.881], [-3.766, 3.722, -8.848], [-1.246, 5.039, -8.077], [1.212, 5.036, -8.038], [-3.76, 5.028, -8.033], [-1.223, 2.525, -7.969], [-3.795, 2.514, -7.938], [-2.508, 5.038, -7.152], [-0.01, 5.03, -7.14], [0.019, 2.519, -7.108], [2.492, 5.032, -7.108], [-2.51, 2.517, -7.093], [-0.002, 6.29, -6.228], [0.002, 3.779, -6.232], [-2.52, 6.288, -6.237], [-2.511, 3.781, -6.232], [-0.003, 1.257, -6.223], [-1.26, 6.292, -5.339], [-1.257, 3.777, -5.34], [-3.776, 3.779, -5.34], [1.259, 3.776, -5.344], [-1.261, 1.254, -5.337], [-1.258, 5.033, -4.45], [-3.78, 5.037, -4.45], [1.262, 5.032, -4.449], [-3.775, 2.519, -4.451], [-1.26, 2.516, -4.449], [0.0, 5.036, -3.561], [-2.518, 2.518, -3.561], [-2.518, 5.036, -3.561], [0.0, 0.0, -3.561], [0.0, 2.518, -3.561], [0.0, 6.294, -2.67], [-2.518, 3.777, -2.67], [-2.518, 6.294, -2.67], [0.0, 1.259, -2.67], [0.0, 3.777, -2.67], [1.259, 3.777, -1.78], [-1.259, 1.259, -1.78], [-1.259, 3.777, -1.78], [-1.259, 6.294, -1.78], [-3.777, 3.777, -1.78], [1.259, 5.036, -0.89], [-1.259, 2.518, -0.89], [-1.259, 5.036, -0.89], [-3.777, 2.518, -0.89], [1.259, 2.518, -0.89], [-2.518, 5.036, 0.0], [0.0, 0.0, 0.0], [0.0, 2.518, 0.0], [0.0, 5.036, 0.0], [-2.518, 2.518, 0.0], [-2.518, 6.294, 0.89], [0.0, 1.259, 0.89], [0.0, 3.777, 0.89], [-2.518, 1.259, 0.89], [-2.518, 3.777, 0.89], [-1.259, 3.777, 1.78], [-1.259, 6.294, 1.78], [-3.777, 3.777, 1.78], [1.259, 3.777, 1.78], [-1.259, 1.259, 1.78], [-1.259, 5.036, 2.67], [-3.777, 2.518, 2.67], [1.259, 2.518, 2.67], [1.259, 5.036, 2.67], [-1.259, 2.518, 2.67], [0.0, 2.518, 3.561], [0.0, 5.036, 3.561], [-2.518, 2.518, 3.561], [-2.518, 5.036, 3.561], [0.0, 0.0, 3.561], [-2.517, 3.778, 4.445], [-0.006, 1.257, 4.45], [0.002, 3.777, 4.448], [-2.513, 6.295, 4.455], [-0.0, 6.292, 4.451], [-3.781, 3.772, 5.332], [-1.256, 3.782, 5.332], [-1.268, 1.253, 5.347], [1.267, 3.777, 5.342], [-1.254, 6.293, 5.348], [-1.267, 2.527, 6.201], [-3.767, 5.034, 6.206], [-3.798, 2.517, 6.237], [-1.237, 5.034, 6.244], [1.258, 5.025, 6.268], [-0.005, 2.52, 7.056], [-2.556, 2.53, 7.088], [-2.467, 5.017, 7.1], [-0.025, 0.006, 7.174], [0.02, 5.015, 7.191], [-0.016, 1.332, 7.979], [-2.51, 3.765, 7.992], [-2.515, 1.321, 8.031], [-2.521, 6.24, 8.065], [0.006, 3.684, 8.072], [-3.784, 4.095, 8.774], [-1.262, 1.683, 8.869], [-1.25, 6.253, 8.852], [1.274, 3.248, 8.896], [-1.266, 3.35, 8.905], [-3.826, 3.453, 9.949], [-1.238, 5.992, 10.046], [-1.23, 1.221, 10.114], [-1.252, 3.722, 10.244], [1.31, 3.474, 10.263], [0.324, 4.991, 11.323], [-2.925, 4.326, 11.514], [-1.739, 7.003, 12.735], [-1.192, 4.569, 13.846], [0.276, 1.85, 14.019], [1.449, 4.433, 14.5], [-0.025, 7.123, 14.771], [-3.002, 4.753, 16.061], [-0.348, 3.484, 16.214], [2.234, 5.582, 16.871], [-2.369, 2.741, 17.774], [-1.206, 5.316, 17.938], [1.07, 2.926, 18.774], [0.702, 5.957, 19.649], [-1.777, 7.373, 19.584], [-1.527, 3.87, 20.478], [1.541, 4.197, 21.521], [0.108, 1.75, 21.33], [-0.329, 6.374, 22.481]]}}, {"contact_face": "(110)", "contact_strains_percent": [-0.6, -6.3], "area_angstrom2": 38.0, "formula": "C120Er10O12Pt18", "electron_barrier_eV": 3.9, "hole_barrier_eV": 1.4, "interface_energy_J_per_m2": -3.63, "k_mesh": [6, 4, 1], "largest_force_eV_per_angstrom": 0.206, "relaxation_settled": true, "thickest_mixed_layer_angstrom": 0.0, "contact_atoms": 28, "contact_atoms_over_3.6_angstrom_from_the_semiconductors": 22, "structure_from_the_learned_potential": {"lattice_angstrom": [[5.035, 0.0, 0.0], [0.0, 7.553, 0.0], [-1.247, 2.573, 34.847]], "species": ["Pt", "Pt", "Er", "Er", "Pt", "Pt", "Pt", "Pt", "Er", "Er", "O", "O", "O", "O", "O", "O", "C", "C", "C", "C", "C", "C", "C", "C", "C", "C", "C", "C", "C", "C", "C", "C", "C", "C", "C", "C", "C", "C", "C", "C", "C", "C", "C", "C", "C", "C", "C", "C", "C", "C", "C", "C", "C", "C", "C", "C", "C", "C", "C", "C", "C", "C", "C", "C", "C", "C", "C", "C", "C", "C", "C", "C", "C", "C", "C", "C", "C", "C", "C", "C", "C", "C", "C", "C", "C", "C", "C", "C", "C", "C", "C", "C", "C", "C", "C", "C", "C", "C", "C", "C", "C", "C", "C", "C", "C", "C", "C", "C", "C", "C", "C", "C", "C", "C", "C", "C", "C", "C", "C", "C", "C", "C", "C", "C", "C", "C", "C", "C", "C", "C", "C", "C", "C", "C", "C", "C", "O", "O", "O", "O", "O", "O", "Er", "Er", "Pt", "Pt", "Pt", "Pt", "Er", "Er", "Pt", "Pt", "Pt", "Pt", "Pt", "Er", "Er", "Pt", "Pt", "Pt"], "cartesian_positions_angstrom": [[1.298, 1.232, -15.266], [3.802, 1.212, -15.07], [2.522, 3.92, -14.97], [0.047, 6.154, -14.831], [0.079, 2.86, -13.531], [2.487, 7.198, -13.412], [3.781, 4.965, -12.682], [1.276, 4.98, -12.551], [2.517, 2.362, -11.658], [5.033, 7.412, -11.276], [1.273, 1.36, -10.173], [3.761, 1.354, -10.171], [1.287, 6.241, -10.124], [3.756, 6.237, -10.119], [2.526, 3.77, -9.703], [5.039, 3.787, -9.643], [1.685, 6.275, -8.866], [1.679, 1.276, -8.871], [3.36, 6.281, -8.861], [3.357, 1.275, -8.868], [3.788, 3.785, -8.834], [1.246, 3.787, -8.837], [1.339, 7.556, -8.042], [3.701, 7.561, -8.037], [1.306, 2.518, -8.004], [3.736, 2.515, -8.004], [1.308, 5.039, -7.994], [3.738, 5.042, -7.991], [5.038, 0.005, -7.206], [5.038, 2.49, -7.157], [5.042, 5.061, -7.15], [2.518, 0.002, -7.067], [2.519, 2.553, -7.067], [2.521, 5.008, -7.068], [5.039, 6.307, -6.257], [5.04, 1.252, -6.259], [5.031, 3.776, -6.248], [2.525, 6.29, -6.2], [2.52, 1.267, -6.205], [2.519, 3.781, -6.184], [3.789, 6.296, -5.339], [1.257, 6.294, -5.343], [1.257, 1.262, -5.342], [3.786, 1.26, -5.343], [1.25, 3.777, -5.335], [3.784, 3.776, -5.329], [3.784, 7.555, -4.452], [3.784, 5.036, -4.446], [1.252, 7.553, -4.454], [1.252, 5.034, -4.448], [1.247, 2.52, -4.446], [3.789, 2.518, -4.447], [2.518, 0.0, -3.561], [2.518, 2.518, -3.561], [2.518, 5.036, -3.561], [0.0, 0.0, -3.561], [0.0, 2.518, -3.561], [0.0, 5.036, -3.561], [2.518, 1.259, -2.67], [2.518, 3.777, -2.67], [2.518, 6.294, -2.67], [0.0, 1.259, -2.67], [0.0, 3.777, -2.67], [5.036, 6.294, -2.67], [3.777, 6.294, -1.78], [3.777, 1.259, -1.78], [3.777, 3.777, -1.78], [1.259, 6.294, -1.78], [1.259, 1.259, -1.78], [1.259, 3.777, -1.78], [3.777, 7.553, -0.89], [3.777, 2.518, -0.89], [3.777, 5.036, -0.89], [1.259, 7.553, -0.89], [1.259, 2.518, -0.89], [1.259, 5.036, -0.89], [0.0, 5.036, 0.0], [0.0, 0.0, 0.0], [0.0, 2.518, 0.0], [2.518, 5.036, 0.0], [2.518, 0.0, 0.0], [2.518, 2.518, 0.0], [0.0, 6.294, 0.89], [0.0, 1.259, 0.89], [0.0, 3.777, 0.89], [2.518, 6.294, 0.89], [2.518, 1.259, 0.89], [2.518, 3.777, 0.89], [1.259, 3.777, 1.78], [1.259, 6.294, 1.78], [1.259, 1.259, 1.78], [3.777, 3.777, 1.78], [3.777, 6.294, 1.78], [3.777, 1.259, 1.78], [1.259, 5.036, 2.67], [1.259, 7.553, 2.67], [1.259, 2.518, 2.67], [3.777, 5.036, 2.67], [3.777, 7.553, 2.67], [3.777, 2.518, 2.67], [2.518, 2.518, 3.561], [2.518, 5.036, 3.561], [2.518, 0.0, 3.561], [5.036, 2.518, 3.561], [5.036, 5.036, 3.561], [5.036, 0.0, 3.561], [0.005, 1.261, 4.443], [2.512, 1.261, 4.444], [0.005, 3.778, 4.45], [2.515, 6.29, 4.452], [0.004, 6.292, 4.45], [2.511, 3.778, 4.451], [3.777, 1.262, 5.3], [3.778, 6.3, 5.316], [3.775, 3.775, 5.314], [1.258, 1.261, 5.362], [1.258, 3.792, 5.371], [1.259, 6.279, 5.368], [3.774, 0.034, 6.179], [3.774, 2.491, 6.181], [3.777, 5.034, 6.18], [1.256, 2.55, 6.26], [1.261, 7.525, 6.254], [1.261, 5.034, 6.324], [4.996, 7.552, 7.101], [4.993, 2.525, 7.108], [2.558, 7.552, 7.11], [2.555, 2.528, 7.109], [4.956, 5.035, 7.151], [2.6, 5.034, 7.155], [0.018, 1.256, 7.945], [2.499, 1.261, 7.947], [4.616, 6.316, 7.979], [2.934, 3.761, 7.986], [4.615, 3.762, 7.981], [2.939, 6.316, 7.987], [1.261, 1.239, 8.76], [3.784, 1.274, 8.803], [5.021, 6.356, 9.236], [2.539, 6.348, 9.247], [5.018, 3.679, 9.285], [2.534, 3.676, 9.29], [1.253, 5.169, 10.392], [3.776, 2.667, 10.769], [2.539, 0.046, 11.67], [0.009, 0.069, 11.792], [3.764, 5.386, 12.546], [1.342, 2.18, 12.641], [1.309, 6.429, 13.943], [3.786, 1.11, 14.074], [5.064, 3.808, 14.209], [2.558, 3.797, 14.392], [3.895, 5.83, 15.468], [1.179, 1.904, 15.64], [2.443, -0.039, 16.84], [3.764, 2.753, 17.036], [1.242, 4.838, 16.916], [4.961, 0.077, 17.152], [1.383, 1.792, 18.487], [3.696, 5.658, 18.309]]}, "structure_relaxed_in_r2scan": {"lattice_angstrom": [[5.035, 0.0, 0.0], [0.0, 7.553, 0.0], [-1.244, 2.586, 34.472]], "species": ["Pt", "Pt", "Er", "Er", "Pt", "Pt", "Pt", "Pt", "Er", "Er", "O", "O", "O", "O", "O", "O", "C", "C", "C", "C", "C", "C", "C", "C", "C", "C", "C", "C", "C", "C", "C", "C", "C", "C", "C", "C", "C", "C", "C", "C", "C", "C", "C", "C", "C", "C", "C", "C", "C", "C", "C", "C", "C", "C", "C", "C", "C", "C", "C", "C", "C", "C", "C", "C", "C", "C", "C", "C", "C", "C", "C", "C", "C", "C", "C", "C", "C", "C", "C", "C", "C", "C", "C", "C", "C", "C", "C", "C", "C", "C", "C", "C", "C", "C", "C", "C", "C", "C", "C", "C", "C", "C", "C", "C", "C", "C", "C", "C", "C", "C", "C", "C", "C", "C", "C", "C", "C", "C", "C", "C", "C", "C", "C", "C", "C", "C", "C", "C", "C", "C", "C", "C", "C", "C", "C", "C", "O", "O", "O", "O", "O", "O", "Er", "Er", "Pt", "Pt", "Pt", "Pt", "Er", "Er", "Pt", "Pt", "Pt", "Pt", "Pt", "Er", "Er", "Pt", "Pt", "Pt"], "cartesian_positions_angstrom": [[1.376, 1.271, -15.187], [3.877, 1.202, -14.61], [2.616, 3.96, -14.858], [0.128, 6.162, -14.614], [0.249, 3.107, -13.587], [2.383, 7.159, -13.218], [3.746, 4.968, -12.518], [1.239, 4.996, -12.163], [2.519, 2.354, -11.668], [5.017, 7.489, -11.211], [1.283, 1.371, -10.186], [3.748, 1.376, -10.183], [1.271, 6.258, -10.152], [3.772, 6.246, -10.138], [2.522, 3.758, -9.712], [5.038, 3.778, -9.635], [1.691, 6.275, -8.878], [1.69, 1.276, -8.873], [3.354, 6.278, -8.875], [3.345, 1.278, -8.869], [3.788, 3.779, -8.834], [1.248, 3.775, -8.836], [1.338, 7.554, -8.05], [3.696, 7.556, -8.043], [1.299, 2.51, -8.007], [3.734, 2.512, -8.004], [1.302, 5.04, -8.011], [3.732, 5.04, -8.004], [5.036, 0.002, -7.22], [5.036, 2.49, -7.155], [5.036, 5.058, -7.16], [2.516, 0.006, -7.063], [2.514, 2.552, -7.068], [2.515, 5.001, -7.068], [5.033, 6.305, -6.272], [5.034, 1.247, -6.268], [5.033, 3.777, -6.253], [2.517, 6.289, -6.208], [2.516, 1.269, -6.203], [2.517, 3.776, -6.184], [3.782, 6.299, -5.345], [1.25, 6.298, -5.347], [1.248, 1.256, -5.344], [3.784, 1.256, -5.343], [1.248, 3.777, -5.333], [3.784, 3.776, -5.331], [3.783, 7.554, -4.452], [3.785, 5.039, -4.451], [1.253, 7.554, -4.452], [1.25, 5.039, -4.451], [1.249, 2.516, -4.45], [3.786, 2.516, -4.449], [2.518, 0.0, -3.561], [2.518, 2.518, -3.561], [2.518, 5.036, -3.561], [0.0, 0.0, -3.561], [0.0, 2.518, -3.561], [0.0, 5.036, -3.561], [2.518, 1.259, -2.67], [2.518, 3.777, -2.67], [2.518, 6.294, -2.67], [0.0, 1.259, -2.67], [0.0, 3.777, -2.67], [5.036, 6.294, -2.67], [3.777, 6.294, -1.78], [3.777, 1.259, -1.78], [3.777, 3.777, -1.78], [1.259, 6.294, -1.78], [1.259, 1.259, -1.78], [1.259, 3.777, -1.78], [3.777, 7.553, -0.89], [3.777, 2.518, -0.89], [3.777, 5.036, -0.89], [1.259, 7.553, -0.89], [1.259, 2.518, -0.89], [1.259, 5.036, -0.89], [0.0, 5.036, 0.0], [0.0, 0.0, 0.0], [0.0, 2.518, 0.0], [2.518, 5.036, 0.0], [2.518, 0.0, 0.0], [2.518, 2.518, 0.0], [0.0, 6.294, 0.89], [0.0, 1.259, 0.89], [0.0, 3.777, 0.89], [2.518, 6.294, 0.89], [2.518, 1.259, 0.89], [2.518, 3.777, 0.89], [1.259, 3.777, 1.78], [1.259, 6.294, 1.78], [1.259, 1.259, 1.78], [3.777, 3.777, 1.78], [3.777, 6.294, 1.78], [3.777, 1.259, 1.78], [1.259, 5.036, 2.67], [1.259, 7.553, 2.67], [1.259, 2.518, 2.67], [3.777, 5.036, 2.67], [3.777, 7.553, 2.67], [3.777, 2.518, 2.67], [2.518, 2.518, 3.561], [2.518, 5.036, 3.561], [2.518, 0.0, 3.561], [5.036, 2.518, 3.561], [5.036, 5.036, 3.561], [5.036, 0.0, 3.561], [0.007, 1.26, 4.444], [2.512, 1.26, 4.443], [0.006, 3.779, 4.453], [2.514, 6.291, 4.455], [0.004, 6.292, 4.455], [2.512, 3.779, 4.452], [3.777, 1.26, 5.298], [3.776, 6.296, 5.32], [3.775, 3.772, 5.315], [1.26, 1.26, 5.362], [1.26, 3.786, 5.375], [1.26, 6.286, 5.379], [3.778, 0.033, 6.177], [3.778, 2.487, 6.178], [3.775, 5.03, 6.179], [1.259, 2.545, 6.266], [1.261, 7.532, 6.269], [1.255, 5.033, 6.326], [4.992, 7.55, 7.114], [4.994, 2.521, 7.117], [2.565, 7.551, 7.117], [2.561, 2.524, 7.115], [4.956, 5.035, 7.158], [2.592, 5.033, 7.159], [0.017, 1.256, 7.948], [2.503, 1.26, 7.946], [4.613, 6.314, 7.986], [2.95, 3.758, 7.98], [4.604, 3.756, 7.979], [2.949, 6.313, 7.983], [1.263, 1.254, 8.752], [3.78, 1.278, 8.818], [5.033, 6.342, 9.246], [2.533, 6.328, 9.258], [5.009, 3.658, 9.292], [2.546, 3.663, 9.295], [1.243, 5.105, 10.317], [3.78, 2.674, 10.772], [2.52, 0.028, 11.306], [-0.01, 0.052, 11.652], [3.665, 5.405, 12.343], [1.516, 1.923, 12.717], [1.401, 6.406, 13.743], [3.885, 1.064, 13.984], [5.146, 3.817, 13.761], [2.645, 3.753, 14.32], [4.059, 5.848, 15.226], [1.023, 2.04, 15.586], [2.394, -0.054, 16.449], [3.7, 2.767, 16.918], [1.18, 4.838, 16.686], [4.912, 0.108, 17.164], [1.546, 1.765, 18.38], [3.539, 5.56, 18.019]]}}], "notes_on_the_results": {"notes": ["the search could add or remove atoms at the chemical potentials given, as if from a reservoir, and the interface energy includes what that gained; had the two crystals been their only source, with pure elements left over, the same cells would give −3.00 J/m², or less if those elements reacted in turn"]}, "run_times": ["structure search with the learned potential PET-MAD, 4 runs (115 to 208 atoms): 1,036 to 1,650 s each on 16 vCPUs (AMD EPYC).", "r²SCAN relaxation in our DFT code, 2 runs (145 to 160 atoms): 161 to 1,062 s each on 16 vCPUs (AMD EPYC, Intel Xeon).", "r²SCAN single point in our DFT code, 2 runs (145 to 160 atoms): 300 to 725 s each on 16 vCPUs (AMD EPYC)."]}